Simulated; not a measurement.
{"formula": "MgCd2O3", "space_group": "Cmc2_1", "property": "pair of antisites", "of": {"defect": "Cd and Mg on each other's sites", "charge": 0}, "method": {"name": "r²SCAN supercell, relaxed in a fixed cell", "program": "dft", "known_error": "It wasn't checked against measurement; in our tests larger cells changed it by up to 0.52 eV, and may change it by more where the two atoms aren't neighbours or leave their sites."}, "notes": ["Two nearby atoms of unlike elements, from among Cd and Mg, were exchanged in a supercell of 72 atoms that repeats every 10.6 Å, and all atoms were relaxed in the fixed cell.", "Only the neutral defect was calculated, though in a crystal with a gap a charged one may cost less.", "The remaining notes are on the crystal's structure and ground state.", "The gap of an oxide of Zn, Cd, In or tetravalent Sn in r²SCAN is often half the real one."], "values": {"energy_to_exchange_two_nearby_atoms_eV": 0.27}, "structure": {"cell": {"a": 10.557, "b": 6.084, "c": 5.445}, "sites": [["Mg", "4a", 0, 0.1609, 0], ["Cd", "8b", 0.1628, 0.3277, 0.4904], ["O", "4a", 0, 0.1365, 0.3602], ["O", "8b", 0.1534, 0.3209, 0.9004]], "relaxed_in": "r²SCAN", "starting_structure": "a calculated one from the Alexandria database"}, "ground_state": {"method": "r²SCAN", "program": "dft", "energy_above_hull_meV_per_atom": 85, "magnetic_order": "none"}, "notes_on_the_results": {"notes": ["The cheapest pair is Cd–Mg (3.43 Å), whose exchange takes 0.27 eV.", "The mean distance to the atoms that were nearest to each site goes from 2.20 to 2.00 Å with Mg on Cd's site (4 O) and from 1.97 to 2.17 Å with Cd on Mg's site (4 O). The only distance that shortens by 0.4 Å or more, to under 3.6 Å, is O–O, from 3.68 to 3.22 Å.", "The crystal's gap in r²SCAN is 1.30 eV, and the swap leaves no level deep in it, and no free electrons or holes.", "A learned potential (PET-OMat) gave DFT its first guesses, and found no other low minimum by pushing the atoms around this pair, leaving aside any in which it goes back. Also relaxed: Cd–Mg (3.55 Å), at the same energy; Cd–Mg (3.33 Å), 0.04 eV higher; Cd–Mg (3.42 Å), 0.06 eV higher."]}, "run_times": {"this_property": ["The learned potential PET-OMat, relaxations of a supercell with an antisite pair (72 atoms, 4 defect positions): 38 s on 16 vCPUs (AMD EPYC).", "r²SCAN relaxation in a fixed cell, 5 runs (72 atoms, 9 k-points): from 37 s (4 steps) to 62 s (5 steps) on 16 vCPUs, summing to 3.8 min.", "r²SCAN single point, 12 runs (72 atoms): from 37 s (16 k-points) to 62 s (9 k-points, spin-polarised) on 16 vCPUs (AMD EPYC), summing to 10 min.", "r²SCAN single point, 2 runs (12 atoms): 9 s (54 k-points) and 12 s (96 k-points) on 4 vCPUs (AMD EPYC).", "Together these used 3.9 vCPU-hours.", "Its runs, timed or not, include those on the perfect crystal."]}}